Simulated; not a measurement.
{"formula": "CaMgVO4F", "space_group": "C2/c", "property": "relaxed structure and formation energy", "method": {"name": "r²SCAN", "program": "dft", "known_error": "On oxides and halides in our tests, it missed measured formation enthalpies by 0.07 eV per atom and volumes by 1% on average. Its competing phases and elements may have used one too. Put on one zero, their energies agreed within 0.13 meV per atom in nine of ten, but about one magnetic run in fifty ended in another state."}, "notes": ["A learned potential took the relaxation's first steps, and DFT finished it. No distortion of lower symmetry was looked for, except any that an order of spins or orbitals brings, so the crystal may be unstable against one.", "The hull is built from a list of measured and predicted phases of these elements, in the same method. Most of those were relaxed by a learned potential and then loosely by DFT, which in a few left the potential's cell as it was.", "In our tests the cohesive energies of 22 transition metals missed by 0.4 eV per atom on average, and a compound carries its elements' errors in proportion.", "A label such as O1 counts that element's sites, in the structure's order.", "Our list of phases has no other structure of this formula, so none was compared.", "In our tests on thirteen oxides of pentavalent V, the gap in r²SCAN was from 13% narrower than the measured one to 30% wider, and more often wider."], "caution": "Some of these results are doubtful; see the notes after them.", "values": {"formation_energy_eV_per_atom": -3.21, "energy_above_hull_meV_per_atom": 0, "cohesive_energy_eV_per_atom": 5.8, "band_gap_eV": 4.23, "gap_is_direct": false, "least_direct_gap_eV": 4.25, "density_g_per_cm3": 3.34, "volume_Å3_per_atom": 12.33, "magnetic_order": "none", "dimensions_of_bonding": 3, "is_polar": false, "nearest_neighbours_Å": {"V–O": 1.7, "Mg–F": 1.92, "Ca–F": 2.25}, "neighbours": {"Ca": "1 F at 2.25 Å, 8 O (6 at 2.42 to 2.64 and 2 at 3.20 Å) and 1 V at 3.12 Å [2 more O at 3.75 Å]", "Mg": "2 F at 1.92 Å and 4 O (2 at 2.07 and 2 at 2.11 Å) [MgF₂O₄ octahedron, angles 84 to 96°]", "V": "4 O (2 at 1.70 and 2 at 1.72 Å) [VO₄ tetrahedron, angles 103 to 112°]", "O1": "1 V at 1.72 Å, 1 Mg at 2.11 Å and 2 Ca at 2.42 and 2.64 Å", "O2": "1 V at 1.70 Å, 1 Mg at 2.07 Å and 2 Ca at 2.45 and 3.20 Å", "F": "2 Mg at 1.92 Å (136° apart) and 1 Ca at 2.25 Å"}, "shortest_distances_of_other_pairs_Å": {"Mg–V": 3.38, "Ca–Mg": 3.46, "Mg–Mg": 3.55}, "lowest_mixture_of_other_formulas": [{"formula": "Mg3V2O8", "space_group": "Cmce", "share_of_atoms": 0.542, "formation_energy_eV_per_atom": -2.839, "structure_is_from": "the Materials Project"}, {"formula": "Ca5V3O12F", "space_group": "P-1", "share_of_atoms": 0.292, "formation_energy_eV_per_atom": -3.207, "structure_is_from": "the Materials Project"}, {"formula": "CaF2", "space_group": "Fm-3m", "share_of_atoms": 0.167, "formation_energy_eV_per_atom": -4.245, "structure_is_from": "the Materials Project"}], "energy_above_that_mixture_meV_per_atom": -30}, "structure": {"cell": {"a": 6.757, "b": 8.973, "c": 7.105, "beta": 113.65}, "sites": [["Ca", "4e", 0, 0.331, 0.25], ["Mg", "4a", 0, 0, 0], ["V", "4e", 0, 0.6793, 0.25], ["O", "8f", 0.115, 0.2136, 0.6196], ["O", "8f", 0.1809, 0.4389, 0.9194], ["F", "4e", 0, 0.0807, 0.25]], "relaxed_in": "r²SCAN", "before_relaxation": {"source": "a calculated one from the Open Quantum Materials Database", "space_group": "C2/c", "cell": {"a": 6.678, "b": 8.946, "c": 6.991, "beta": 113.51}, "sites": [["Ca", "4e", 0, 0.3328, 0.25], ["Mg", "4a", 0, 0, 0], ["V", "4e", 0, 0.6795, 0.25], ["O", "8f", 0.119, 0.2121, 0.6176], ["O", "8f", 0.1806, 0.4403, 0.9287], ["F", "4e", 0, 0.0821, 0.25]]}}, "notes_on_the_results": {"notes": ["In a separate calculation of its elastic constants at 0 K, a strain lowered the structure's energy, so it came out mechanically unstable. These values are for it undistorted.", "The formation energy is relative to fcc Ca, hcp Mg, bcc V, O₂ molecules and F₂ molecules.", "No moments survive from a start with parallel spins.", "The band gap is indirect, from Γ to the zone-boundary point k = (0, 1, 0). The least direct gap lies at Γ. Here k is in the reciprocal axes of the conventional cell."]}, "run_times": {"relaxation_and_ground_state": ["The learned potential PET-OMat, first guess at the structure, which DFT may not use (16 atoms): 9 s on 4 vCPUs (Intel Xeon).", "r²SCAN single point (16 atoms, 48 k-points, spin-polarised): 14 s on 4 vCPUs (AMD EPYC).", "r²SCAN single point (16 atoms, 245 k-points): 11 s on 16 vCPUs (AMD EPYC).", "r²SCAN relaxation (16 atoms, 48 k-points, 7 steps): 9 s on 16 vCPUs (AMD EPYC).", "r²SCAN single point with band energies (16 atoms, 48 k-points, bands at 108 k-points): 11 s on 16 vCPUs (AMD EPYC).", "r²SCAN single point with band energies (16 atoms, 48 k-points, bands at 10 k-points): 11 s on 4 vCPUs (AMD EPYC).", "Together these used 11 vCPU-minutes."]}}